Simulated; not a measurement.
{"formula": "Li2YIn", "space_group": "Fm-3m", "property": "orbital make-up of the electronic states", "method": {"name": "r²SCAN, with Löwdin's projections of the states", "program": "our DFT code", "known_error": "In our tests on 61 crystals, our DFT code and VASP agreed within 0.05 eV on a centre and 1 point on a share nine times in ten, but another choice of orbitals often changes a share by 10 to 60% of itself, and typically moves a centre by 0.1 eV, or by 0.3 for an early metal's d and 0.7 for a metal's p."}, "notes": ["Our DFT code projects the states on free atoms' orbitals, made orthogonal by Löwdin's method, and our own script averages over energy, so counts and shares are approximate.", "A shell's centre is the mean energy of the middle 80% of its filled states, over all its element's atoms, and its marks are the means around their 10% and 90% points. Its count includes its share of the bonds, so a formally empty shell has one too.", "Energies are from the Fermi level, and states are counted down to −17 eV. A shell may have gaps between its marks, so its centre is a mean and needn't be a level. Weight in a distant band can pull a mark far out, and the centre too.", "Densities of states are of both spins, and are converged to about 5%, except beside narrow peaks and in dips. Those at the Fermi level are averaged over about 0.1 eV, so beside a steep edge they take in its tail.", "The rest of the states lies in shells that aren't named, such as most elements' outer s, or in no orbital, as between the atoms. Most metals' empty p shells aren't projected on, so their neighbours' counts and shares take in part of that weight.", "The d shell of Y is wide enough to take in part of the neighbours' states, so its weight in the filled states and at the Fermi level can be too high.", "These states are calculated without spin–orbit coupling, which would split In 5p."], "values": {"filled_shells": {"Y 4d": {"electrons_per_atom": 2.2, "centre_eV": -1.4, "lower_mark_eV": -4.5, "upper_mark_eV": -0.4}, "In 5s": {"electrons_per_atom": 1.2, "centre_eV": -5.66, "lower_mark_eV": -6.3, "upper_mark_eV": -4.1}, "In 5p": {"electrons_per_atom": 3.1, "centre_eV": -1.53, "lower_mark_eV": -2.9, "upper_mark_eV": -0.8}}, "states_at_the_fermi_level_per_eV_per_atom": 0.22, "mean_states_per_eV_per_atom_in_ranges_from_the_fermi_level": {"−1.5 to 0 eV": 0.59, "−0.3 to 0 eV": 0.15, "0 to 0.3 eV": 0.21, "0 to 1.5 eV": 0.34}, "shares_at_the_fermi_level_percent": {"Y 4d": 81, "In 5p": 9, "the rest": 10}, "states_at_the_fermi_level_per_eV_per_atom_of_its_element": {"Y 4d": 0.7, "In 5s": 0.001, "In 5p": 0.079}}, "structure": {"cell": {"a": 6.841}, "sites": [["Li", "8c", 0.25, 0.25, 0.25], ["Y", "4a", 0, 0, 0], ["In", "4b", 0.5, 0.5, 0.5]], "relaxed_in": "r²SCAN", "starting_structure": "a calculated one from the Alexandria database"}, "ground_state": {"method": "r²SCAN", "program": "our DFT code", "energy_above_hull_meV_per_atom": 0, "magnetic_order": "none"}, "notes_on_the_results": {"notes": ["Within 1.5 eV of the Fermi level the density of states, per eV and atom and averaged over about 0.1 eV, is highest (1.40) at −1.00 eV. It stays above half of that from −1.28 to −0.78 eV. Within 1.5 eV of the Fermi level it is lowest (0.14) at −0.20 eV."]}, "run_times": {"this_property": ["Our DFT code, r²SCAN single point with density of states (4 atoms, 9×9×9 k-mesh, 17×17×17 k-mesh for the density of states): 7 s on 4 vCPUs (Intel Xeon)."]}}